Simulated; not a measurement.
{"film": "amorphous In–Ga–Zn oxide (In:Ga:Zn = 3:1:2)", "defect": "one H in an oxygen vacancy", "method": "Plane-wave PAW DFT in VASP 6.6.1, with the potentials In_d, Ga_d_GW, Zn, O and H, at 450 eV, in a periodic amorphous cell of about 72 metal atoms, made self-consistent at the one k-point (¼, ¼, ¼). Each run begins with a rough one in PBEsol, which in a charged cell gives a BRMIX warning, as it starts from neutral atoms. Every run is a single point at a structure that r²SCAN relaxed in our DFT code, in a cell that a learned potential had quenched. A defect's structure is a minimum from a search about one site. It needn't be the lowest there, nor its charge the stable one. The cell has one defect for about 100 O, and a uniform background cancels any charge. Its O are matched to the perfect film's by the least movement, which also names any vacant site, and a distance from the defect is from the nearest of that site and its H. r²SCAN and LAK are meta-GGAs, and HSE06 is a screened hybrid. A shift is a core electron's binding energy, as XPS sees it, less its element's mean in the perfect cell. An initial-state shift has no hole, and is that of the depth of r²SCAN's 1s level, for the metals too. A shift with the hole comes from the cost in total energy of taking an electron from one atom's O 1s, In 3d, Ga 2p or Zn 2p shell and out of the cell, while the valence electrons relax, without spin, and the atoms and the other core electrons are held. That cost less the 1s level's depth is set against its mean over eight O, or two atoms of that metal, drawn at random from the perfect cell, and the difference is added to the initial-state shift. A defect's cell is aligned with the perfect one on the levels of the half of the atoms that lie furthest from the defect. The atoms described are any hydroxyl's O, the nearest metal to any H on metal and, where electrons are trapped, the nearby metal or pair of metals whose spheres gain most s electrons in r²SCAN. Beside an H, those must also match the metals that hold the electrons in our DFT code. If that leaves no O or no metal, the most changed one is added, which is that within 4 Å whose 1s level the defect moves most, up or down. In, Ga and Zn count as bonded to O within 2.65, 2.35 and 2.5 Å, and to H within 2.45, 2.2 and 2.25, and H to O within 1.3.", "film's_making": "The film is modelled by 7 cubic, periodic and stoichiometric cells of 168 atoms, with no surface and no hydrogen of their own. A learned potential cooled each from a melt, at 10 K/ps from 1,900 to 700 K, at no pressure. 1 more of this film's cells was dropped for beginning to crystallise. r²SCAN relaxed the cells to zero pressure, though a cube keeps a shear stress of about 1 GPa, and aged them: it put a vacancy (neutral, and +2) or a proton at each O, or a hydride beside each metal atom, relaxed, undid that and relaxed again, and kept any form that was over 0.04 eV lower with no O–O or metal–metal bond. A wider search can still find lower ones. A sputtered or ALD film isn't made so, and its structure may differ.", "known_errors": "An initial-state shift can have the wrong sign beside a defect: in our first 450 or so defects, r²SCAN's hole added 0.4 to 1.0 eV at a hydroxyl, and took 0.3 to 1.0 eV from a metal with trapped electrons, 0.2 ± 0.1 from a hydride's metal and 0.1 ± 0.2 from an O beside a vacancy. Beside a charged defect that was alone, with no free carriers, the shifts would be roughly 0.2 eV higher for each positive charge and lower for each negative one, which can be 100% of them, and that isn't added. The few drawn atoms leave the zero of the shifts with a hole unsure by about 0.04 eV, or 8% of a shift of 0.5 eV. In five defects' cells, a cutoff of 600 eV or four k-points moved r²SCAN's shifts by at most 0.01 eV, or 2% of their mean size. Between gases, such shifts were within about 5% of those of PySCF with all electrons, though each metal had only two or three gases. No larger cell was tried, and no second code has repeated a film.", "lab_check": "Against hydroxyls' measured O 1s shifts in eight crystalline hydroxides and oxyhydroxides, r²SCAN's were 14% (0.16 eV) off on average, mostly too small, which passes our bar of 25%. LAK's and HSE06's were 12% off. In amorphous InGaZnO₄, ZnGa₂O₄ and ZnAl₂O₄, seven separations of O 1s from a metal's line, less the same in that metal's own oxide, were 92% (0.23 eV) off in r²SCAN, which misses that bar, though the sources themselves scatter by 0.1 to 0.3 eV. The shifts of metal–metal bonds in GaSe and InSe had the right sign and were 33% too small, but are too few for a test. No shift at a vacancy or a hydride was checked.", "series": "XPS shifts: single H atoms in oxygen vacancies in amorphous In–Ga–Zn oxide (In:Ga:Zn = 3:1:2)", "cell": {"name": "cell 2, site 143", "atoms_with_no_defect": "In36 Ga12 Zn24 O96", "side_Å": 12.87, "film's_density_g/cm³": 6.19}, "charge": "+1", "hydrogen_is": "H on metal", "metals_about_the_vacant_site_in_the_perfect_film": "In3Zn", "atoms_within_4_Å_of_the_defect_or_described_below,_by_their_numbers_in_this_cell,_xyz_in_Å": "the vacant site: -0.02 -0.32 0.24; H 167: 0.00 0.00 0.00; Zn 71: 0.71 -0.87 -1.25; In 22: -0.69 1.69 -0.22; O 109: -1.10 -0.84 2.29; In 32: 0.78 0.10 2.53; O 117: -0.89 -2.06 -1.50; In 26: -1.23 -2.56 0.83; O 88: 0.20 2.00 1.71; O 118: 0.89 -2.75 0.86; O 80: 0.56 0.37 -2.76; O 155: -2.08 1.10 -1.89; O 72: 2.58 0.66 1.41; O 94: 2.62 -1.13 -1.13; O 82: -3.02 -1.41 0.36; O 123: -2.66 1.91 0.55; In 33: -3.01 0.17 1.88; In 28: -2.84 -1.09 -1.83; O 114: -0.16 3.64 -0.64; In 29: 3.62 0.68 -0.56; Zn 65: 2.10 2.57 1.81; O 103: 2.65 2.38 -1.32; Zn 49: 2.04 -3.50 -0.44; O 150: 1.63 -1.54 3.53; Zn 56: 1.68 1.99 -2.93", "about_this_form": ["The film doesn't go back once this defect is undone, so its changes include a lasting rearrangement."], "atoms": [{"line": "O 1s of atom 117", "is": "the most changed O within 4 Å", "neighbours_(and_how_many_O_each_metal_has)": "Ga at 1.89 Å (4 O), Zn at 2.00 Å (3 O), In at 2.20 Å (6 O), In at 2.41 Å (6 O)", "from_the_defect_Å": 2.61, "in_the_perfect_film": "Zn at 2.02 Å (4 O), Ga at 2.10 Å (5 O), In at 2.22 Å (6 O), In at 2.24 Å (6 O)", "moved_from_there_Å": 0.22, "initial-state_shift_in_r²SCAN_eV": 0.39, "of_which_the_change_from_the_perfect_film_eV": 0.41, "shift_with_the_hole_eV": {"r²SCAN": 0.37, "LAK": 0.38, "HSE06": 0.38}}, {"line": "Zn 2p of atom 71", "is": "the nearest metal to an H on metal", "neighbours": "O at 1.94, 1.96 and 2.00 Å; H at 1.68 Å; nearest metal Zn at 3.06 Å", "from_the_defect_Å": 1.68, "in_the_perfect_film": "O at 1.90, 1.94, 2.02 and 2.02 Å; nearest metal Zn at 2.83 Å", "moved_from_there_Å": 0.25, "initial-state_shift_in_r²SCAN_eV": 0.68, "of_which_the_change_from_the_perfect_film_eV": 0.57, "shift_with_the_hole_eV": {"r²SCAN": 0.38, "LAK": 0.4, "HSE06": 0.4}}], "other_atoms_within_4_Å": {"columns": "the atom (and its neighbours), its distance from the defect in Å, its initial-state shift in r²SCAN, and the change in that from the perfect film, in eV", "rows": ["In 22 (4 O and 1 H, was 5 O) 1.84 0.31 0.36", "O 109 (In4) 2.38 0.46 0.17", "In 32 (5 O, was 6 O) 2.46 0.03 0.29", "In 26 (6 O) 2.61 0.01 -0.01", "O 88 (In2Zn2, was In3Zn) 2.64 -0.40 0.16", "O 118 (InZn2, was In2Zn2) 2.67 -0.18 -0.26", "O 80 (In2Zn2) 2.84 -0.23 -0.02", "O 155 (In4) 3.01 0.45 0.08", "O 72 (In2Zn2) 3.02 0.26 0.16", "O 94 (In2Zn, was In2Zn2) 3.07 0.08 -0.39", "O 82 (In4) 3.20 -0.09 0.03", "O 123 (In3Zn) 3.32 0.20 0.17", "In 33 (6 O) 3.44 -0.18 -0.06", "In 28 (6 O) 3.55 0.18 0.03", "O 114 (In3Zn, was In2Zn) 3.70 0.20 0.22", "In 29 (5 O) 3.72 0.44 -0.10", "Zn 65 (4 O) 3.78 0.15 0.14", "O 103 (In2Zn) 3.80 0.36 0.10", "Zn 49 (4 O) 3.85 0.43 0.01", "O 150 (InGaZn) 3.87 -0.09 0.14", "Zn 56 (4 O) 3.92 0.20 0.05"]}, "initial-state_shifts_in_r²SCAN_of_the_cell's_95_O": {"mean_change_from_the_perfect_film_of_the_13_within_4_Å_eV": 0.07, "greatest_eV": {"here": 0.92, "at_the_same_sites_in_the_perfect_film": 1.02}, "number_over_+0.8_eV": {"here": 1, "at_the_same_sites_in_the_perfect_film": 1}}, "rough_addition_to_the_shifts_beside_the_defect_if_it_were_alone,_with_no_background_or_free_carriers,_as_a_point_charge_in_the_film's_calculated_static_permittivity_eV": 0.19, "mean_seconds_for_one_hole_on_16_vCPUs,_with_the_last_two_starting_from_r²SCAN's_orbitals": {"the start in PBEsol": 218, "r²SCAN": 405, "LAK": 544, "HSE06": 2516}, "run_times": ["r²SCAN ground state, with core levels and field gradients, in VASP, 2 runs (168 atoms): 549 to 768 s each on 16 vCPUs (AMD EPYC).", "single points with a core hole in r²SCAN, then LAK, then HSE06, in VASP, 2 runs (168 atoms): 3,278 to 4,090 s each on 16 vCPUs (AMD EPYC, Intel Xeon).", "LAK ground state, with core levels and field gradients, in VASP (168 atoms): 801 s on 16 vCPUs (AMD EPYC).", "HSE06 ground state, with core levels and field gradients, in VASP (168 atoms): 2,913 s on 16 vCPUs (AMD EPYC)."]}